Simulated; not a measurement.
{"formula": "AlP", "space_group": "F-43m", "property": "an insulator's quasiparticle gap, as photoemission measures it", "method": {"name": "a repeat of G₀W₀, starting from the crystal as relaxed in r²SCAN", "program": "VASP 6.6.1", "settings": {"start": "r²SCAN"}, "as_run": ["G₀W₀ was repeated only on a coarser k-mesh and with the smaller bases, with no estimate of the repeat's own error. The corrections for finer meshes and for the largest basis are our DFT code's in both results, and are unchecked."], "by_quantity": ["band gap, least direct gap: G₀W₀ from r²SCAN"], "the_first_calculation_in_general": "One step of many-body perturbation theory corrects a starting functional's band edges for screened exchange and correlation. Excitons, phonons and spin–orbit coupling, which usually lower absorption edges, are left out. Started from r²SCAN it averaged 0.1 eV above 24 simple solids' measured gaps, and started from HSE06 0.3, scattering by 0.2. From r²SCAN, shallow filled d levels left gaps too narrow, by 1.4 eV in CuCl and 0.5 in ZnO, probably partly because our basis is incomplete. Our DFT code calculates the quasiparticle levels. Our own scripts extrapolate them in plane waves and k-points, interpolate the corrections onto the crystal's denser bands, and for heavy atoms may estimate spin–orbit coupling from its effect in r²SCAN."}, "notes": ["VASP repeated G₀W₀ from r²SCAN on the ground state's structure, with its own PAW files, on 64 k-points. VASP also repeated the runs that extrapolate the basis, up to a cutoff of 400 eV in the screening, on a coarse mesh. The corrections for finer meshes and higher cutoffs are our DFT code's."], "caution": "Some of these results are doubtful; see the notes after them.", "values": {"band_gap_by_G₀W₀_from_r²SCAN_in_eV": 2.72, "least_direct_gap_by_G₀W₀_from_r²SCAN_in_eV": 4.49, "excess_of_the_least_direct_gap_over_the_band_gap_by_G₀W₀_from_r²SCAN_in_eV": 1.77}, "structure": {"cell": {"a": 5.479}, "sites": [["Al", "4a", 0, 0, 0], ["P", "4c", 0.25, 0.25, 0.25]], "relaxed_in": "r²SCAN", "starting_structure": "a measured one from the Crystallography Open Database"}, "notes_on_the_results": {"notes": ["Band gap by G₀W₀: 2.72 eV with VASP's runs in place of those of our DFT code, against 2.65 from our DFT code alone. The least direct gap is 4.49 eV, against 4.46.", "G₀W₀ was repeated only on a coarser k-mesh and with the smaller bases, with no estimate of the repeat's own error. The corrections for finer meshes and for the largest basis are our DFT code's in both results, and are unchecked."]}, "run_times": {"this_calculation": ["VASP, G₀W₀@r²SCAN quasiparticle energies with their ground state, 4 runs (2 atoms): from 16 s (2×2×2 k-mesh, 96 bands, 100 eV screening cutoff) to 73 s (2×2×2 k-mesh, 752 bands, 400 eV screening cutoff) on 16 vCPUs, summing to 2.4 min."]}}